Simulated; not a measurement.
{"material": "amorphous Ge₁₉Te₈₁", "family": "selector and phase-change alloys", "design": {"base": "Te", "second": "Ge", "second_percent": 19, "third": null, "third_percent": 0, "fourth": null, "fourth_percent": 0}, "nominal_atomic_percent": {"Ge": 19.0, "Te": 81.0}, "method": "One cell of this glass, which learned potentials quenched from the melt and DFT then relaxed. One cell's values scatter about the glass's. The melts were cooled under a load, which was chosen to bring six trial glasses near their measured densities. So fast a quench leaves more disorder than a real glass has, and the composition may really crystallise or unmix. VASP then calculated the cells in r²SCAN+rVV10 at one k-point, without spin. A cell counts as relaxed if no force is over 0.15 eV/Å. A learned potential proposes how the ions follow a strain or a field, and directions in which it slides are pinned. That can leave one cell's modulus a fifth too high. The moduli are Voigt's averages, an upper bound. Neighbours are counted within 0.4 Å of the sum of their covalent radii but not across four-membered rings, and their means are over the atoms. The mean bond length averages each kind of bond's median. The formation energy is from the elements' crystals and molecules, whose runs had their own cutoff and k-meshes, with no correction. The electrons' responses are plain r²SCAN's. The spectrum is of independent electrons on a finer mesh, with the empty bands raised by HSE06's shift. Tauc's line is fitted where α is 100,000 to 400,000 per cm. The index is at 1550 nm, from that spectrum alone. The index leaves out the defects' absorption, below the Tauc gap or under 0.25 eV in r²SCAN. A nearly gapless cell's index can be a fifth from the others'.", "check_against_measurements": {"summary": "Against measurements on chalcogenide films and glasses, this method's mean error, and its root-mean-square error in a change, were: density 3% low and 4% (32 cases, and 1 with no value); Young's modulus 14% low and 20% (32 cases); index 7% high and 11% (18 cases); dielectric constant κ 4% high and 24% (8 cases, and 2 with no value); Tauc gap 22% low and 29% (27 cases). Over amorphous materials of all sorts, they were 1% high and 2% for 50 bond lengths, and 1% high and 13% for 53 coordination numbers. Between like materials the Tauc gap did no better than predicting no change. There were too few cases to judge dielectric constant κ. No formation energy or thermal conductivity was compared.", "properties": {"density": {"bar": "met", "least_change_taken_as_resolved": "10%"}, "Young's modulus": {"bar": "missed, with an error in a change of 20%, against a bar of 13% and 44% for predicting no change", "least_change_taken_as_resolved": "22%"}, "refractive index": {"bar": "missed, with an error in a change of 11%, against a bar of 3.5% and 22% for predicting no change", "least_change_taken_as_resolved": "13%"}, "mean bond length": {"bar": "missed, with an error in a change of 2.7% among films, against a bar of 2% and 22% for predicting no change", "least_change_taken_as_resolved": "4%"}, "mean coordination number": {"bar": "missed, with an error in a change of 13% (15% among films), against a bar of 10% and 69% for predicting no change", "least_change_taken_as_resolved": "17%"}}, "failed": {"Tauc gap, between like materials": "an error in a change of 29%, against a bar of 9% and 24% for predicting no change"}}, "atoms_in_the_cell": {"Ge": 19, "Te": 81}, "density_g_per_cm3": 5.431, "youngs_modulus_gpa": 15.695, "mean_coordination": 2.5, "mean_bond_length_angstrom": 2.715, "formation_energy_ev_per_atom": 0.083, "bulk_modulus_gpa": 14.379, "shear_modulus_gpa": 5.954, "failures": [], "structure_from_the_learned_potential": {"cubic_cell_side_angstrom": 15.151, "positions_angstrom": {"Ge": [[3.374, 9.924, 12.203], [2.351, 0.989, 6.977], [6.823, 4.513, 5.632], [3.611, 12.881, 2.614], [14.841, 9.689, 8.004], [15.0, 5.859, 9.779], [0.523, 9.028, 4.415], [5.816, 9.539, 2.709], [12.476, 11.097, 9.695], [1.468, 7.492, 13.347], [8.328, 6.904, 2.848], [14.512, 1.922, 4.451], [8.323, 3.096, 13.348], [12.648, 6.604, 3.606], [5.017, 8.049, 4.575], [11.58, 14.908, 5.739], [8.16, 14.643, 14.619], [13.342, 1.777, 8.595], [2.241, 2.47, 8.941]], "Te": [[14.924, 5.412, 3.893], [0.215, 14.856, 7.775], [4.211, 14.407, 7.474], [0.934, 11.583, 4.995], [11.497, 14.931, 8.314], [4.086, 9.04, 6.804], [3.804, 2.446, 0.602], [14.448, 6.088, 13.455], [13.01, 9.266, 3.904], [8.935, 7.765, 14.169], [5.247, 11.578, 1.016], [13.856, 14.723, 14.249], [14.337, 8.881, 0.81], [9.308, 14.48, 12.291], [8.535, 1.837, 0.49], [11.54, 8.771, 6.389], [6.138, 1.211, 7.696], [12.315, 10.277, 14.639], [4.517, 3.261, 9.828], [6.56, 12.518, 11.367], [9.291, 12.556, 0.579], [9.944, 10.867, 10.155], [12.035, 2.573, 12.69], [11.317, 3.334, 9.751], [12.302, 5.863, 9.494], [0.885, 12.112, 11.089], [3.322, 6.453, 14.907], [9.089, 7.666, 9.594], [1.838, 4.368, 0.797], [1.142, 12.81, 1.818], [2.139, 8.292, 2.39], [10.378, 4.686, 13.234], [5.233, 6.845, 8.199], [6.78, 10.804, 7.238], [6.828, 13.544, 3.826], [8.605, 3.718, 7.429], [0.4, 4.207, 11.782], [1.979, 1.976, 4.57], [12.941, 3.134, 6.252], [8.256, 1.621, 11.184], [4.359, 4.659, 6.51], [1.35, 9.949, 14.219], [7.461, 7.107, 5.362], [13.01, 11.414, 7.121], [2.595, 7.685, 11.008], [7.923, 14.928, 6.008], [13.917, 14.539, 4.577], [13.452, 13.083, 11.062], [4.73, 0.078, 3.106], [1.143, 1.056, 14.586], [6.695, 9.258, 9.634], [1.553, 11.473, 8.469], [11.71, 6.197, 1.226], [5.5, 14.515, 14.723], [9.95, 8.86, 2.326], [10.706, 2.061, 4.906], [10.891, 6.155, 5.454], [13.796, 8.917, 10.258], [10.386, 12.787, 4.745], [7.733, 5.131, 9.658], [11.28, 8.492, 12.833], [6.271, 4.708, 13.274], [1.163, 0.552, 10.323], [4.26, 11.42, 10.171], [12.164, 1.37, 0.228], [9.019, 12.458, 7.968], [6.335, 7.379, 1.269], [6.909, 3.237, 3.442], [9.421, 4.624, 2.317], [4.228, 2.904, 12.823], [11.35, 13.497, 2.171], [0.666, 4.218, 7.81], [5.065, 14.758, 12.03], [7.619, 10.134, 13.467], [3.709, 11.716, 4.926], [5.52, 8.446, 12.643], [2.155, 13.649, 14.501], [13.843, 3.236, 2.283], [0.479, 7.63, 6.635], [3.288, 6.19, 3.994], [8.1, 10.261, 3.904]]}}, "structure_relaxed_by_dft": {"cubic_cell_side_angstrom": 15.301, "positions_angstrom": {"Ge": [[3.437, 10.027, 12.181], [2.287, 1.079, 7.066], [6.881, 4.615, 5.666], [3.738, 12.888, 2.565], [15.153, 9.842, 8.242], [14.995, 5.999, 9.942], [0.604, 9.279, 4.639], [5.92, 9.518, 2.579], [12.704, 11.206, 9.923], [1.504, 7.501, 13.523], [8.409, 6.918, 2.888], [14.644, 1.924, 4.421], [8.521, 3.084, 13.37], [12.762, 6.719, 3.64], [5.018, 8.184, 4.503], [11.66, 15.01, 5.822], [8.111, 14.778, 14.758], [13.45, 1.977, 8.59], [2.177, 2.646, 8.979]], "Te": [[15.028, 5.441, 3.624], [0.087, 15.167, 7.887], [4.146, 14.742, 7.895], [1.088, 11.823, 5.153], [11.619, 15.216, 8.406], [4.311, 9.326, 6.727], [3.914, 2.388, 0.423], [14.552, 6.215, 13.717], [13.206, 9.391, 4.094], [8.98, 7.807, 14.125], [5.123, 11.37, 0.909], [14.034, 14.786, 14.634], [14.301, 9.047, 0.594], [9.382, 14.423, 12.486], [8.611, 1.836, 0.379], [11.817, 8.869, 6.523], [6.116, 1.374, 7.906], [12.298, 10.349, 14.49], [4.483, 3.43, 9.855], [6.656, 12.64, 11.321], [8.943, 12.715, 0.875], [10.173, 10.826, 10.274], [12.355, 2.478, 13.465], [11.269, 3.52, 9.77], [12.315, 5.948, 9.191], [0.795, 12.121, 11.402], [3.316, 6.483, 15.163], [9.407, 7.572, 9.49], [1.94, 4.326, 0.886], [1.222, 12.974, 1.959], [2.024, 8.512, 2.549], [10.638, 4.629, 13.5], [5.159, 7.025, 8.138], [7.278, 10.755, 7.306], [6.799, 13.654, 4.225], [8.736, 3.772, 7.404], [0.11, 4.3, 11.894], [1.969, 1.955, 4.583], [13.013, 3.214, 6.117], [8.683, 1.493, 11.277], [4.368, 4.791, 6.453], [1.236, 9.963, 14.396], [7.444, 7.236, 5.365], [13.247, 11.522, 7.341], [2.61, 7.646, 11.153], [7.903, 15.084, 6.305], [14.085, 14.692, 4.805], [13.604, 13.325, 11.173], [5.041, 15.229, 2.715], [1.149, 1.089, 14.902], [6.888, 9.301, 9.725], [1.632, 11.729, 8.822], [11.707, 6.482, 1.283], [5.45, 14.59, 14.602], [10.064, 8.844, 2.357], [10.829, 2.004, 4.865], [11.0, 6.302, 5.516], [14.1, 9.028, 10.494], [10.533, 12.812, 4.911], [7.946, 5.226, 9.638], [11.31, 8.444, 12.746], [6.41, 4.653, 13.215], [0.987, 0.822, 10.442], [4.579, 11.19, 9.98], [12.07, 1.009, 0.551], [9.252, 12.566, 8.238], [6.467, 7.353, 1.196], [6.97, 3.408, 3.389], [9.472, 4.597, 2.438], [4.272, 2.927, 12.851], [11.308, 13.286, 2.213], [0.562, 4.425, 7.918], [5.174, 14.908, 11.873], [7.632, 10.19, 13.543], [3.921, 12.145, 5.067], [5.535, 8.474, 12.679], [2.123, 13.819, 14.712], [13.896, 3.211, 2.226], [0.652, 7.79, 6.812], [3.198, 6.375, 4.061], [8.091, 10.385, 3.815]]}}, "run_times": ["melt and quench on a learned NEP in LAMMPS, and an anneal on PET-MAD-S 1.6, 6 runs (100 atoms): 616 to 664 s each on 4 vCPUs (Intel Xeon).", "r²SCAN+rVV10 relaxation in VASP, 6 runs (100 atoms): 676 to 3,062 s each on 16 vCPUs (AMD EPYC, Intel Xeon).", "r²SCAN response to a field in VASP, with no result, 3 runs: 84 to 164 s each on 16 vCPUs (AMD EPYC, Intel Xeon).", "r²SCAN+rVV10 elastic constants in VASP, 6 runs (100 atoms): 1,076 to 1,647 s each on 16 vCPUs (AMD EPYC, Intel Xeon).", "HSE06 levels in VASP, 4 runs (100 atoms): 221 to 251 s each on 16 vCPUs (Intel Xeon).", "r²SCAN optical spectrum in VASP, 4 runs (100 atoms): 482 to 752 s each on 16 vCPUs (AMD EPYC, Intel Xeon).", "r²SCAN response to a field in VASP (100 atoms): 3,636 s on 16 vCPUs (AMD EPYC).", "r²SCAN+rVV10 force constants in VASP (100 atoms): 693 s on 16 vCPUs (Intel Xeon)."]}